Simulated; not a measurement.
{"formula": "Cu2HgGeTeSe3", "space_group": "Cm", "property": "surface energy and work function", "of": {"face": "(1 1 0)", "terminations": ["half a plane of Hg, with Te at 0.67 Å beneath it as cut", "half a plane of Hg, with Se at 0.70 Å beneath it as cut"]}, "method": {"name": "r²SCAN+rVV10 on a slab", "program": "dft", "known_error": "In our r²SCAN tests, work functions were 0.2 eV too low on average and up to 0.7 (37 faces of 16 crystals), and five elements' mean surface energies within 21% of measurement; compounds' are untested."}, "notes": ["The surface stress is rough: in our test on one face of a metal, it went from 0.8 to 1.9 N/m with the mesh and the thickness.", "The cut leaves half of one plane on each side, and a face that ends in a whole plane can have very different values.", "The cut breaks 4.1 Hg–Se (2.68 to 2.70 Å), 2.7 Cu–Se (2.41 Å), 2.7 Cu–Te (2.54 Å) and 1.4 Hg–Te (2.77 Å) bonds per nm², for the two new faces together.", "The slab's two sides differ, so its energy and stress are their means, and any pair of numbers is in the order of the terminations.", "The slab is bare and stoichiometric. A learned potential (PET-OMat) chose its cut and starting positions, from which r²SCAN+rVV10 relaxed it, with its middle held. A reconstruction may have been missed, and no other thickness was tried.", "The values leave out spin–orbit coupling.", "The remaining notes are on the crystal's structure and ground state.", "r²SCAN+rVV10 puts Cu's and Ag's filled d levels too high, so such a compound's gap is typically 0.6 to 1.1 eV too narrow, and can close."], "caution": "Some of these results are doubtful; see the notes after them.", "values": {"mean_surface_energy_J_per_m2": 0.5, "work_function_eV": null, "mean_tensile_surface_stress_averaged_over_directions_N_per_m": 0.1, "outer_atoms_move_out_from_slab_middle_A": [{"Hg": -1.06}, {"Hg": -1.12}]}, "structure": {"cell": {"a": 8.31, "b": 8.282, "c": 6.941, "beta": 126.05}, "sites": [["Cu", "4b", 0, 0.236, 0], ["Hg", "2a", 0.49, 0, 0.483], ["Ge", "2a", 0.9752, 0, 0.4796], ["Te", "2a", 0.3611, 0, 0.7716], ["Se", "2a", 0.8885, 0, 0.7549], ["Se", "4b", 0.3536, 0.2706, 0.2137]], "relaxed_in": "r²SCAN+rVV10", "starting_structure": "a calculated one from the Open Quantum Materials Database", "slab": {"atoms": 48, "thickness_A": 15.7, "surface_cell": {"a": 6.94, "b": 10.86, "gamma": 100.9}}}, "ground_state": {"method": "r²SCAN+rVV10", "program": "dft", "energy_above_hull_meV_per_atom": 25, "magnetic_order": "none"}, "notes_on_the_results": {"notes": ["The crystal has next to no gap, but the slab has one of 0.33 eV, and its Fermi level is taken at the middle of that. So its levels are unreliable, and aren't given as values.", "Relaxing moves Hg atoms by up to 1.2 Å, so the values are of a face that has rearranged, and may no longer end as it was cut.", "Another cut of this face gives 0.58 J/m², as the mean of its two sides."]}, "run_times": {"this_property": ["The learned potential PET-OMat, first guess at the structure, which DFT may not use (8 atoms): 7 s on 4 vCPUs (Intel Xeon).", "The learned potential PET-OMat, screening and relaxations of candidate slabs, 3 runs (at most 112 atoms): from 58 s (1 face) to 6.8 min (13 faces) on 16 vCPUs (AMD EPYC), summing to 8.9 min.", "r²SCAN+rVV10 relaxation in a fixed cell, 5 runs (cell with vacuum): from 1.7 min (24 atoms, 42 k-points, 6 steps) to 4.1 min (48 atoms, 24 k-points, 8 steps) on 16 vCPUs (AMD EPYC), summing to 14 min.", "r²SCAN+rVV10 single point, 10 runs: from 38 s (8 atoms, 1,200 k-points) to 3.1 min (48 atoms, 40 k-points, cell with vacuum) on 16 vCPUs (AMD EPYC), summing to 17 min.", "r²SCAN+rVV10 single point with band energies, 3 runs (cell with vacuum): from 2.4 min (24 atoms, 100 k-points, bands at 38 k-points) to 4.9 min (48 atoms, 40 k-points, bands at 17 k-points) on 16 vCPUs (AMD EPYC), summing to 11 min.", "Together these used 13 vCPU-hours.", "These runs were for 5 cuts of its faces together."]}}